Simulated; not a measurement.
{"title": "F* + H* → HF(g), at two bonded surface atoms (Ge–F and Ge–H) on otherwise H-covered Si(110)", "sort": "recombinative desorption", "process": "epitaxy on Si from the vapour, or its doping, pretreatment or contamination", "equation": "F* + H* → HF(g)", "surface": "H-covered Si(110): unreconstructed. Each dangling bond bears H, except at the reacting site. The site is two bonded surface atoms (Ge and Ge), of which the first bears F and the second H. In the equation, * marks a group on the surface.", "series": [{"series": "recombinative desorption, as the reaction changes (crystal: Si; face: (110); cover of the other sites: H; site: two bonded surface atoms; site's atoms: Ge and Ge)", "what_changes": "the reaction", "here": "F* + H* → HF(g), at two bonded surface atoms (Ge–F and Ge–H)"}, {"series": "recombinative desorption, as the site's atoms change (reaction: F* + H* → HF(g); crystal: Si; face: (110); cover of the other sites: H; site: two bonded surface atoms)", "what_changes": "the site's atoms", "here": "at two bonded surface atoms (Ge–F and Ge–H)"}, {"series": "recombinative desorption, as the face changes (reaction: F* + H* → HF(g); crystal: Si; cover of the other sites: H; site's atoms: Ge and Ge)", "what_changes": "the face", "here": "(110), at two bonded surface atoms (Ge–F and Ge–H)"}, {"series": "recombinative desorption, as the site changes (reaction: F* + H* → HF(g); crystal: Si; face: (110); cover of the other sites: H; site's atoms: Ge and Ge)", "what_changes": "the site", "here": "at two bonded surface atoms (Ge–F and Ge–H)"}], "method": {"slab": "The slab has 5 atomic layers, and was built at the bulk's r²SCAN+rVV10 lattice constants. Its lowest layer is held, as is the underside's ending of H. The top's reconstruction and cover were chosen, and weren't tested against others. For this record DFT relaxed all but the 24 held atoms of the slab's 84 (Ge₂Si₅₈H₂₃F), in a periodic cell of 11.53 by 10.87 Å at 90° (1.25 nm²) that is 25 Å high.", "dft": "Plane-wave PAW DFT in our DFT code, with a cutoff of 570 eV (around which the plane waves fade out), a 2×2 mesh of k-points shifted from Γ by 0.5 and 0.5 of a step, Gaussian smearing of 0.02 eV and a dipole correction. Each gas is one molecule in a box, at the same cutoff. Structures were converged on r²SCAN+rVV10's own forces, to 0.03 eV/Å unless a doubt says otherwise, by our optimiser, in which a learned potential only chooses the next point. Each energy is then a single point with a search for lower electronic states, magnetic ones included. The values in HSE06-D3(BJ), rev-vdW-DF2 and RPBE are such single points on r²SCAN+rVV10's structures, and not those methods' own minima or saddles. RPBE has no dispersion term, so can put a state that dispersion binds, as it does a large adsorbed molecule, far too high.", "search": "Paths were searched with the potential PET-MAD (PET-MAD-S 1.6, learned from r²SCAN without spin), with D3(BJ) added. From 3 choices of reacting atoms it relaxed 189 poses with the bonds half made, tried to climb from 3 of them to saddles, and drove the bonds from 20 other starts, and found 23 paths, repeats included. One of the lowest paths was then tried in DFT. Each saddle has a negative curvature in DFT, and was followed down on both sides. A lower path, or another reaction altogether, may exist.", "clusters": "A value “on a cluster” is the slab's in HSE06-D3(BJ), plus the named method's less HSE06-D3(BJ)'s on H13FGe2Si4, which is cut from each structure around the reacting atoms, with H on its 10 cut bonds. A gas is its own cluster. Those runs are our DFT code's, all-electron and scalar-relativistic, with the functionals in x2c-TZVPPall with added diffuse functions, and with no counterpoise correction. CCSD(T) is on restricted Hartree–Fock orbitals, with a frozen core and frozen natural orbitals, in x2c-TZVPPall, and MP2 adds the step to x2c-QZVPPall with diffuse functions, without extrapolating. Whatever the cluster leaves out, such as most of a molecule's binding by dispersion, stays the hybrid's. As a test of the cut, the change from r²SCAN+rVV10 to HSE06-D3(BJ) in the barrier differs by 0.01 eV between cluster and slab, or 0% of that value.", "zero_point_terms": "They are harmonic, from the vibrations of 10 atoms at and around the reacting bonds, with all the others held. Each is for r²SCAN+rVV10's own states, and needn't suit a method whose value is between others."}, "known_errors": ["This sort of step missed our check against measurements. Against 6 measured barriers to the desorption of H₂ from Si, Ge and diamond, and of HCl and HBr from Ge, with zero-point terms added and the lowest of our mechanisms for each, r²SCAN+rVV10 was off by 0.33 eV on average (15% of their mean size), and too high in 4. On the same structures the error was 0.34 eV (15%) in HSE06-D3(BJ), 0.43 eV (19%) in rev-vdW-DF2, 0.49 eV (21%) in RPBE. Of 8 differences over 0.3 eV between those cases, r²SCAN+rVV10 had the right sign in 8, and was off by 0.63 eV (39%) on average. Most of the references rest on desorption peaks with an assumed prefactor, and are uncertain by about 15%. The largest misses, on diamond, are each for one mechanism. ", "In 94 random steps of this kind, a second search with two to four times the tries found a path more than 0.1 eV lower, or one with no barrier, in 6, where barriers averaged 1.0 eV. Six slower ones hadn't ended, and neither search can find a mechanism that wasn't among its routes.", "On our structures, mostly of non-metals, VASP's single points repeated 133 of r²SCAN+rVV10's barriers to 0.008 eV on average (1% of their mean size), and 159 reaction energies to 0.012 eV (1%). A finer k-mesh moved such values by under 0.01 eV on average (under 1%), and by 0.17 eV at most.", "Energies are electronic ones, extrapolated to no smearing, with no zero-point, thermal or entropy terms and no spin–orbit coupling. They hold for this slab and coverage, and the slab's size wasn't varied for this case."], "reacting_bonds": {"site_and_mechanism": "the two groups join and leave", "bonds_to_form": ["F83–H84"], "bonds_to_break": ["Ge2–H84"], "pairs_that_the_search_drew_together": ["Ge2–F83"], "bonds_free_to_break_or_stay": ["Ge5–F83"]}, "outcome": "One saddle was found on the path.", "values": [{"quantity": "barrier", "definition": "The energy of the saddle less that of the surface before the step.", "eV": {"r²SCAN+rVV10": 2.13, "CCSD(T) on a cluster": 2.34, "HSE06-D3(BJ)": 2.18, "rev-vdW-DF2": 1.92, "RPBE": 1.98, "ωB97M-V on a cluster": 2.3}, "agreement": "The slab's 3 methods with dispersion span 0.26 eV, or 12% of r²SCAN+rVV10's value.", "zero_point_term_to_add_eV": {"r²SCAN+rVV10": -0.08}}, {"quantity": "reverse barrier", "definition": "The energy of the saddle less that of the path's end.", "eV": {"r²SCAN+rVV10": 0.47, "CCSD(T) on a cluster": 0.71, "HSE06-D3(BJ)": 0.66, "rev-vdW-DF2": 0.54, "RPBE": 0.66, "ωB97M-V on a cluster": 0.66}, "agreement": "The slab's 3 methods with dispersion span 0.19 eV, or 40% of r²SCAN+rVV10's value.", "zero_point_term_to_add_eV": {"r²SCAN+rVV10": -0.1}}, {"quantity": "reaction energy", "definition": "The energy of the products apart less that of the surface before the step. It's negative where the step releases energy. The surface after is the lowest of 3 relaxed forms.", "eV": {"r²SCAN+rVV10": 1.92, "CCSD(T) on a cluster": 1.8, "HSE06-D3(BJ)": 1.73, "rev-vdW-DF2": 1.56, "RPBE": 1.3, "ωB97M-V on a cluster": 1.89}, "agreement": "The slab's 3 methods with dispersion agree on the sign, and span 0.36 eV, or 19% of r²SCAN+rVV10's value. RPBE, without dispersion, has the same sign as r²SCAN+rVV10.", "zero_point_term_to_add_eV": {"r²SCAN+rVV10": -0.02}}, {"quantity": "reaction energy before anything leaves", "definition": "The energy of the path's end less that of the surface before the step.", "eV": {"r²SCAN+rVV10": 1.66, "CCSD(T) on a cluster": 1.63, "HSE06-D3(BJ)": 1.52, "rev-vdW-DF2": 1.38, "RPBE": 1.31, "ωB97M-V on a cluster": 1.64}, "agreement": "The slab's 3 methods with dispersion agree on the sign, and span 0.28 eV, or 17% of r²SCAN+rVV10's value. RPBE, without dispersion, has the same sign as r²SCAN+rVV10.", "zero_point_term_to_add_eV": {"r²SCAN+rVV10": 0.02}}, {"quantity": "desorption energy of what leaves", "definition": "The energy of the products apart less that of the path's end. It includes the surface's relaxation afterwards, and no barrier to it was searched for.", "eV": {"r²SCAN+rVV10": 0.26, "CCSD(T) on a cluster": 0.17, "HSE06-D3(BJ)": 0.21, "rev-vdW-DF2": 0.18, "RPBE": -0.02, "ωB97M-V on a cluster": 0.25}, "agreement": "The slab's 3 methods with dispersion agree on the sign, and span 0.08 eV, or 31% of r²SCAN+rVV10's value.", "zero_point_term_to_add_eV": {"r²SCAN+rVV10": -0.04}}], "rate_constants": {"about": "log₁₀ of rates in s⁻¹ over one saddle at one site, by harmonic transition-state theory. Each takes its method's energies, and r²SCAN+rVV10's quantum vibrations of the atoms that the zero-point terms cover, with those under 50 cm⁻¹ raised to that. The spread is that of the methods with dispersion. It isn't the whole error, since tunnelling, other paths, anharmonic motion and the other atoms' entropy are left out. None is given where a barrier is too low for the theory, or from a molecule that the method binds by under 3kT. They haven't been checked against measurements, and aren't rates of growth or etching.", "tables": [{"of": "From the surface before the step over the saddle.", "rates": [{"celsius": 400, "log10_per_second": {"r²SCAN+rVV10": -2.3, "CCSD(T) on a cluster": -3.9, "HSE06-D3(BJ)": -2.7, "rev-vdW-DF2": -0.8, "RPBE": -1.2, "ωB97M-V on a cluster": -3.6}, "spread_in_decades": 3.1}, {"celsius": 600, "log10_per_second": {"r²SCAN+rVV10": 1.3, "CCSD(T) on a cluster": 0.0, "HSE06-D3(BJ)": 0.9, "rev-vdW-DF2": 2.5, "RPBE": 2.1, "ωB97M-V on a cluster": 0.3}, "spread_in_decades": 2.5}, {"celsius": 800, "log10_per_second": {"r²SCAN+rVV10": 3.5, "CCSD(T) on a cluster": 2.5, "HSE06-D3(BJ)": 3.3, "rev-vdW-DF2": 4.5, "RPBE": 4.2, "ωB97M-V on a cluster": 2.7}, "spread_in_decades": 2.0}, {"celsius": 1000, "log10_per_second": {"r²SCAN+rVV10": 5.1, "CCSD(T) on a cluster": 4.2, "HSE06-D3(BJ)": 4.8, "rev-vdW-DF2": 5.9, "RPBE": 5.7, "ωB97M-V on a cluster": 4.4}, "spread_in_decades": 1.7}]}, {"of": "Backwards from the path's end over the saddle. The molecule can desorb instead, so this doesn't rank gases by how readily they react.", "rates": [{"celsius": 400, "log10_per_second": {"r²SCAN+rVV10": 8.4, "CCSD(T) on a cluster": null, "HSE06-D3(BJ)": null, "rev-vdW-DF2": null, "RPBE": null, "ωB97M-V on a cluster": 6.9}}]}]}, "states": {"about": "All of these are r²SCAN+rVV10's, unless a key names another method. An atom's number is its place in the cell, and a bonded neighbour is any atom within about 1.3 times the sum of the covalent radii, which at a saddle can be a mere contact. Energies count from the surface before the step, with any arriving gas far away. An imaginary wavenumber is from DFT's curvature along a direction that the optimiser's model gave, so its size is a lower limit. Stiff vibrations are the harmonic ones above 1300 cm⁻¹, of the atoms around the reacting bonds alone. Bader's charges are left out where their basins were doubtful, and on a slab with covalent bonds between like atoms, where their signs can mislead. Löwdin's are on another scale, and are too positive by the electrons that their orbitals miss, as their mean shows. A slab's gap and edges are those of the whole thin slab at its k-points, surface states and underside included, so they aren't the material's own. Those points omit Γ, so they can overstate even the slab's gap, and serve only to compare states. Where a molecule has no bound empty level, its LUMO is a state of its box. The dipole is the whole cell's, and is positive where its positive end is on top.", "in_order": [{"state": "the surface before the step", "is": "a minimum", "energy_eV": 0.0, "lengths_Å": {"F83–H84": 3.88, "Ge2–H84": 1.54, "Ge2–F83": 3.42, "Ge5–F83": 1.77}, "stiff_vibrations_per_cm": [2068, 2161, 2163], "bonded_neighbours_Å": {"Ge2": "H84 1.54, Si4 2.37, Si14 2.39, Ge5 2.41", "Ge5": "F83 1.77, Si3 2.38, Si17 2.39, Ge2 2.41", "F83": "Ge5 1.77", "H84": "Ge2 1.54"}, "loewdin_charges_e": {"Ge2": 0.02, "Ge5": 0.54, "F83": -0.49, "H84": -0.01, "mean of all atoms": 0.04}, "gap_eV": {"r²SCAN+rVV10": 2.06, "HSE06-D3(BJ)": 2.5}, "band_edges_from_the_vacuum_eV": {"r²SCAN+rVV10": {"highest_filled": -5.52, "lowest_empty": -3.46}, "HSE06-D3(BJ)": {"highest_filled": -5.76, "lowest_empty": -3.26}}, "dipole_e_Å": -0.16}, {"state": "the path's start", "is": "a minimum", "energy_eV": 0.0, "lengths_Å": {"F83–H84": 3.88, "Ge2–H84": 1.54, "Ge2–F83": 3.42, "Ge5–F83": 1.77}}, {"state": "the saddle", "is": "a saddle", "energy_eV": 2.13, "lengths_Å": {"F83–H84": 1.24, "Ge2–H84": 1.81, "Ge2–F83": 2.82, "Ge5–F83": 2.02}, "angles_deg": {"Ge2–H84–F83": 134, "Ge5–F83–H84": 81}, "imaginary_wavenumber_per_cm": 1136, "stiff_vibrations_per_cm": [2148, 2163], "bonded_neighbours_Å": {"Ge2": "H84 1.81, Si4 2.39, Si14 2.40, Ge5 2.42", "Ge5": "F83 2.02, Si17 2.36, Si3 2.37, Ge2 2.42", "F83": "H84 1.24, Ge5 2.02", "H84": "F83 1.24, Ge2 1.81"}, "loewdin_charges_e": {"Ge2": -0.21, "Ge5": 0.38, "F83": -0.43, "H84": 0.28, "mean of all atoms": 0.04}, "gap_eV": {"r²SCAN+rVV10": 1.91, "HSE06-D3(BJ)": 2.33}, "dipole_e_Å": -0.14}, {"state": "the path's end", "is": "a minimum", "energy_eV": 1.66, "lengths_Å": {"F83–H84": 0.93, "Ge2–H84": 2.97, "Ge2–F83": 3.55, "Ge5–F83": 2.62}, "stiff_vibrations_per_cm": [2118, 2156, 3894], "bonded_neighbours_Å": {"Ge2": "Ge5 2.41, Si4 2.44, Si14 2.48", "Ge5": "Si3 2.37, Si17 2.37, Ge2 2.41", "F83": "H84 0.93", "H84": "F83 0.93"}, "loewdin_charges_e": {"Ge2": -0.22, "Ge5": 0.22, "F83": -0.41, "H84": 0.51, "mean of all atoms": 0.04}, "gap_eV": {"r²SCAN+rVV10": 1.38, "HSE06-D3(BJ)": 1.8}, "dipole_e_Å": 0.06}, {"state": "the surface after the step", "is": "a minimum", "stiff_vibrations_per_cm": [2131, 2158], "bonded_neighbours_Å": {"Ge2": "Ge5 2.40, Si4 2.44, Si14 2.51", "Ge5": "Si3 2.38, Si17 2.38, Ge2 2.40"}, "loewdin_charges_e": {"Ge2": -0.14, "Ge5": 0.16, "mean of all atoms": 0.04}, "gap_eV": {"r²SCAN+rVV10": 1.15, "HSE06-D3(BJ)": 1.57}, "band_edges_from_the_vacuum_eV": {"r²SCAN+rVV10": {"highest_filled": -5.23, "lowest_empty": -4.08}, "HSE06-D3(BJ)": {"highest_filled": -5.43, "lowest_empty": -3.86}}, "dipole_e_Å": -0.05}, {"state": "the leaving gas", "is": "a molecule of HF", "lengths_Å": {"F83–H84": 0.92}, "stiff_vibrations_per_cm": [4093], "bonded_neighbours_Å": {"F83": "H84 0.92", "H84": "F83 0.92"}, "loewdin_charges_e": {"F83": -0.46, "H84": 0.53, "mean of all atoms": 0.04}, "homo_lumo_gap_eV": {"r²SCAN+rVV10": 9.74, "HSE06-D3(BJ)": 10.74}}]}, "structures": {"about": "Positions in Å of the reacting groups and the atoms that hold them, with the vacuum along +z. The slab is periodic in its plane, so two bonded atoms may be printed a cell apart. The minima and saddles are r²SCAN+rVV10's.", "the path's start": "Ge2 3.79 1.34 14.93; Si3 7.75 1.33 14.90; Si4 1.88 2.74 14.90; Ge5 5.80 2.68 14.84; Si14 3.84 -0.02 12.96; Si17 5.77 4.11 12.93; F83 5.81 3.76 16.24; H84 3.81 0.44 16.17", "the saddle": "Ge2 3.75 1.17 15.08; Si3 7.73 1.32 14.83; Si4 1.93 2.71 14.86; Ge5 5.70 2.51 14.58; Si14 3.83 -0.06 13.02; Si17 5.77 4.21 12.94; F83 5.42 2.90 16.54; H84 4.69 1.91 16.44", "the path's end": "Ge2 3.72 1.06 15.30; Si3 7.70 1.33 14.84; Si4 1.95 2.67 14.87; Ge5 5.59 2.38 14.53; Si14 3.87 0.04 13.05; Si17 5.74 4.13 12.94; F83 5.64 3.63 16.83; H84 5.00 3.03 17.14"}, "run_times": ["relaxations with the learned potential PET-MAD and D3(BJ) (84 atoms): 18 s on 8 vCPUs (Intel Xeon).", "search for the step's paths with the learned potential PET-MAD and D3(BJ) (84 atoms): 723 s on 16 vCPUs (Intel Xeon).", "r²SCAN+rVV10 relaxation in our DFT code, with the learned potential PET-MAD choosing the steps, 4 runs (82 to 84 atoms): 35 to 87 s each on 16 vCPUs (AMD EPYC, Intel Xeon).", "r²SCAN+rVV10 single point in our DFT code, with a search for lower electronic states, 8 runs (82 to 84 atoms): 61 to 209 s each on 16 vCPUs (AMD EPYC, Intel Xeon).", "r²SCAN+rVV10 search for saddles and their ends in our DFT code, with the learned potential PET-MAD choosing the steps (84 atoms): 564 s on 16 vCPUs (AMD EPYC).", "r²SCAN+rVV10 relaxation of a molecule in our DFT code, with the learned potential PET-MAD choosing the steps (2 atoms): 18 s on 8 vCPUs (AMD EPYC).", "r²SCAN+rVV10 single point of a molecule in our DFT code, with a search for lower electronic states (2 atoms): 25 s on 8 vCPUs (Intel Xeon).", "rev-vdW-DF2 single point of a molecule in our DFT code, with a search for lower electronic states (2 atoms): 13 s on 8 vCPUs (Intel Xeon).", "RPBE single point of a molecule in our DFT code, with a search for lower electronic states (2 atoms): 12 s on 8 vCPUs (AMD EPYC).", "HSE06-D3(BJ) single point of a molecule in our DFT code, with a search for lower electronic states (2 atoms): 21 s on 8 vCPUs (AMD EPYC).", "rev-vdW-DF2 single point in our DFT code, with a search for lower electronic states (84 atoms): 69 s on 16 vCPUs (AMD EPYC).", "RPBE single point in our DFT code, with a search for lower electronic states (84 atoms): 38 s on 16 vCPUs (AMD EPYC).", "HSE06-D3(BJ) single point in our DFT code, with a search for lower electronic states (84 atoms): 16 s on one H200.", "rev-vdW-DF2 single points on 3 structures in our DFT code, with a search for lower electronic states (84 atoms): 170 s on 16 vCPUs (AMD EPYC).", "RPBE single points on 3 structures in our DFT code, with a search for lower electronic states (84 atoms): 86 s on 16 vCPUs (AMD EPYC).", "HSE06-D3(BJ) single points on 3 structures in our DFT code, with a search for lower electronic states (84 atoms): 44 s on one H200.", "r²SCAN+rVV10 force constants by finite differences in our DFT code, 4 runs (82 to 84 atoms): 308 to 652 s each on 16 vCPUs (AMD EPYC).", "r²SCAN+rVV10 force constants by finite differences in our DFT code (2 atoms): 46 s on 8 vCPUs (AMD EPYC).", "single points of a molecule or a capped cluster in HSE06-D3(BJ), ωB97M-V, r²SCAN+rVV10, in a triple-zeta basis, in our DFT code, 5 runs (2 to 20 atoms): 4 to 29 s each on 8 vCPUs (AMD EPYC, Intel Xeon).", "CCSD(T) of a molecule or a capped cluster in a triple-zeta basis, with MP2 in a quadruple-zeta one, in our DFT code, 4 runs (18 to 20 atoms): 58 to 139 s each on 16 vCPUs (AMD EPYC).", "CCSD(T) of a molecule or a capped cluster in a triple-zeta basis, with MP2 in a quadruple-zeta one, in our DFT code (2 atoms): 6 s on 8 vCPUs (AMD EPYC)."]}